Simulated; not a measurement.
{"formula": "C18H15CrNO3", "space_group": "P-1", "property": "point defect", "of": {"defect": "O vacancy", "site": ["O", "2i", 0.434, 0.2221, 0.4]}, "method": {"name": "r²SCAN+rVV10 supercell at one k-point, searched from several starting structures in PBEsol, corrected for its size, and set against HSE06's band edges", "program": "VASP 6.6.1, with our DFT code for the band edges and the permittivity, and pydefect 0.10.1 for the correction", "known_error": "Seven anion vacancies' levels were 0.6 eV from measured ones on average; formation energies were 0.5 eV off for Schottky and Frenkel pairs, nearly all in halides, and a like calculation of neutral oxygen vacancies was 0.8 eV off."}, "notes": ["The remaining notes are on the crystal's structure and ground state.", "In a crystal of molecules, the gap in r²SCAN+rVV10 was typically 35 to 45% narrower than by G₀W₀ in our tests."], "caution": "Some of these results are doubtful; see the notes after them.", "structure": {"cell": {"a": 7.853, "b": 10.054, "c": 10.762, "alpha": 92.39, "beta": 110.73, "gamma": 107.06}, "sites": [["N", "2i", 0.0404, 0.3791, 0.2054], ["H", "2i", 0.0699, 0.9368, 0.4097], ["H", "2i", 0.0721, 0.1541, 1.0163], ["H", "2i", 0.1019, 0.6754, 0.0205], ["H", "2i", 0.0969, 0.0255, 0.8231], ["H", "2i", 0.117, 0.8557, 0.6132], ["H", "2i", 0.1569, 0.3247, 0.576], ["H", "2i", 0.1826, 0.8096, 0.8476], ["H", "2i", 0.2481, 0.7647, 0.449], ["H", "2i", 0.2201, 0.5085, 0.0619], ["H", "2i", 0.2597, 0.559, 0.7944], ["H", "2i", 0.2844, 0.3914, 0.8501], ["H", "2i", 0.35, 0.5381, 0.519], ["H", "2i", 0.4333, 0.6547, 0.3543], ["H", "2i", 0.4261, 0.6616, 0.1187], ["H", "2i", 0.4201, 0.3746, 0.2122], ["Cr", "2i", 0.292, 0.9383, 0.2351], ["C", "2i", 0.0058, 0.1729, 0.9147], ["C", "2i", 0.0201, 0.1004, 0.8066], ["C", "2i", 0.0285, 0.7603, 0.6321], ["C", "2i", 0.0636, 0.7353, 0.7633], ["C", "2i", 0.0733, 0.8768, 0.3253], ["C", "2i", 0.0955, 0.7295, 0.1069], ["C", "2i", 0.1221, 0.3393, 0.4718], ["C", "2i", 0.1744, 0.7801, 0.3476], ["C", "2i", 0.1859, 0.4744, 0.3056], ["C", "2i", 0.1878, 0.7059, 0.238], ["C", "2i", 0.2308, 0.4587, 0.4404], ["C", "2i", 0.3004, 0.6036, 0.2661], ["C", "2i", 0.359, 0.0306, 0.1084], ["C", "2i", 0.3459, 0.4902, 0.82], ["C", "2i", 0.3534, 0.5651, 0.1482], ["C", "2i", 0.3786, 0.1107, 0.3365], ["C", "2i", 0.468, 0.075, 0.6944], ["C", "2i", 0.4789, 0.4748, 0.1829], ["O", "2i", 0.3164, 0.0875, 0.6493], ["O", "2i", 0.4058, 0.0954, 0.0324], ["O", "2i", 0.434, 0.2221, 0.4]], "relaxed_in": "r²SCAN+rVV10", "starting_structure": "a measured one from the Crystallography Open Database"}, "values": {"stable_charges": null, "transition_levels": null, "formation_energy_with_fermi_level_at_valence_band_top_eV": null, "formation_energy_with_fermi_level_in_mid_gap_eV": null}, "ground_state": {"method": "r²SCAN+rVV10", "program": "our DFT code", "energy_above_hull_meV_per_atom": 273, "magnetic_order": "none"}, "notes_on_the_results": {"notes": ["Charges from +2 to −2 were calculated, in a supercell of 152 atoms whose images lie 10.8 Å apart. There, at one mean-value k-point, away from Γ, VASP relaxed eleven defect structures with PBEsol, and then, with r²SCAN+rVV10, the best at each charge that the defect held. A relaxation stops, often at its first step in the second functional, once it is predicted to gain under 4 meV more in the first or 8 meV in the second, and that gain is counted. One that runs out of steps may have up to 50 meV left. The size correction (after Kumagai and Oba) uses a static permittivity of 3.2 to 3.6 by axis. Of three sites it is on the one that is lowest at a charge of 0, by 0.05 and 0.07 eV in PBEsol. Its other charges were started only there, and on another site its levels may differ.", "The band edges are HSE06's, by our DFT code, 4.0 eV apart. Aligned by the mean electrostatic potential, HSE06's valence-band top lies 0.41 eV below r²SCAN+rVV10's, and its conduction-band bottom 0.43 eV above r²SCAN+rVV10's, whose gap is 3.14 eV with the supercell's settings. Unless it is said below, a deep level stays put while those edges move, so its depth changes by that edge's shift.", "The defect's levels aren't settled, since at a charge of +1 a run didn't finish or didn't settle.", "The study goes on without counting those runs of the defect, so none of the numbers below is settled. That leaves no calculated state at a charge of +1, though one there may be stable. It may lie far lower, so any formation energy below may be far too high, and any charge beyond those that were calculated is a guess. The states that are counted give no level in the gap. But one of the defect's orbitals is on the border between those that move with their band edge and those that don't, which leaves its acceptor level (between 3.57 and 3.98 eV above the valence-band top) and its deepest level (between 0.00 and 0.41 eV from the nearer band edge) unsettled.", "At a charge of 0, its nearest C (at first 1.16 Å away) moves by under 0.05 Å on average.", "Formation energy, not settled: 3.05 eV with the Fermi level in mid-gap (3.05 eV at the valence-band top and 3.05 eV at the conduction-band bottom), with a chemical potential, counted from the element at 0 K, of −2.60 eV for O, in equilibrium with elemental C, solid CH₄ from the Materials Project, solid CrO(OH) from the Materials Project, solid NH₃·H₂O and solid Cr(OH)₃ (structure by analogy). By these energies the crystal can't form from H₂, N₂ and O₂ at 1000 K and 1 bar (−0.71 eV for H, −1.03 eV for N and −1.10 eV for O), so, of the growths that its competing phases allow, the one that needs the least of those gases is taken, whether or not it is the best. These energies put the crystal 273 meV per atom above its competing phases of other formulas, so it is taken as level with them, which narrows the chemical potentials' range or fixes them.", "At a charge of +1 at least one starting structure didn't settle, or rearranged the whole cell, and is left out.", "The remaining notes are on the crystal's structure and ground state.", "Its volume ends 5% smaller than in the measured structure from which it began. The calculation leaves out thermal and zero-point expansion."]}, "run_times": {"this_property": ["Our DFT code, r²SCAN single point, 2 runs (76 atoms): 13 s (18 k-points) and 30 s (60 k-points) on 16 vCPUs (Intel Xeon).", "Our DFT code, r²SCAN single point with band energies, 3 runs (76 atoms): from 33 s (18 k-points, bands at 30 k-points) to 82 s (18 k-points, bands at 96 k-points) on 16 vCPUs (Intel Xeon), summing to 2.5 min.", "Our DFT code, HSE06 single point with band energies (76 atoms, 12 k-points, bands at 2 k-points): 4.7 min on 32 vCPUs (Intel Xeon).", "Our DFT code, r²SCAN DFPT Γ-point phonons, permittivity and Born charges with their ground state (76 atoms, 18 k-points, further k-points of its own for the field's response): 5.8 min on 16 vCPUs (Intel Xeon).", "pydefect, finite-size charge corrections, 9 runs: 2 to 4 s each on 4 vCPUs, summing to 26 s.", "Its runs, timed or not, include those on the perfect crystal, and any on an element, but not those behind its hull of competing phases."]}}